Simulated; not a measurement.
{"formula": "AgAlS2", "space_group": "I-42d", "property": "relaxed structure and ground state", "method": {"name": "LAK", "program": "VASP 6.6.1", "in_general": "The crystal is relaxed with density functional theory in VASP, a plane-wave PAW code, using LAK, a meta-GGA functional, with spin. DFT starts from a learned potential's guess (PET-MAD or PET-OMat) where that lies near the starting structure, and from the starting structure too where the guess goes far. A few collinear magnetic orders are tried wherever a moment survives, and the relaxation keeps the starting symmetry unless such an order lowers it. All this is at 0 K, for perfectly ordered crystals, without zero-point energy, spin–orbit coupling, a Hubbard U or long-range dispersion forces. VASP gives the energies, forces and stresses, and our own optimiser moves the atoms and the cell, with the stress corrected for the finite cutoff."}, "values": {"volume_Å3_per_atom": 22.14, "density_g_per_cm3": 3.73, "formation_energy_eV_per_atom": -0.98, "band_gap_eV": 2.8, "least_direct_gap_eV": 2.9, "magnetic_order": "none"}, "structure": {"cell": {"a": 5.85, "c": 10.35}, "sites": [["Ag", "4a", 0, 0, 0], ["Al", "4b", 0, 0, 0.5], ["S", "8d", 0.3043, 0.25, 0.125]], "relaxed_in": "LAK", "starting_structure": "a measured one from the Crystallography Open Database", "before_relaxation": {"space_group": "I-42d", "cell": {"a": 5.695, "c": 10.26}, "sites": [["Ag", "4a", 0, 0, 0], ["Al", "4b", 0, 0, 0.5], ["S", "8d", 0.3, 0.25, 0.125]]}}, "measured": ["Measured at an unlisted temperature: a = 5.695 Å and c = 10.260 Å (Hahn et al., Zeitschrift für anorganische und allgemeine Chemie, 1953; COD 1509153). The relaxed volume is 6.4% larger. In the measured cell, the relaxed fractional coordinates put every atom within 0.03 Å of its measured place."], "notes_on_the_results": {"notes": ["Relaxed AgAlS₂: space group I-42d, 8 atoms in the primitive cell, 22.14 Å³ per atom, 3.73 g/cm³", "Neighbours: Ag has 4 S at 2.64 Å [AgS₄ tetrahedron, angles 104 to 121°]. Al has 4 S at 2.26 Å [AlS₄ tetrahedron]. S has 2 Al at 2.26 Å (119° apart) and 2 Ag at 2.64 Å. The shortest Ag–Ag distance is 3.91 Å, Ag–Al 3.91 Å and Al–Al 3.91 Å.", "Formation energy: −0.980 eV per atom, from fcc Ag (space group Fm-3m), fcc Al (space group Fm-3m) and orthorhombic S₈ (space group Fddd).", "Magnetism: no moments survive from a start with parallel spins.", "Band gap (LAK): 2.80 eV, indirect, from a point near k = (0.58, 0, 0) to Γ. The least direct gap is 2.90 eV, at Γ. Here k is in the reciprocal axes of the conventional cell."]}, "run_times": {"this_calculation": ["VASP, LAK single point, 2 runs (8 atoms): 2.0 min (32 k-points, spin-polarised, light settings) and 3.5 min (5×5×5 k-mesh) on 4 vCPUs (Intel Xeon).", "The learned potential PET-OMat, finite-difference Hessian to precondition DFT's relaxation (8 atoms): 6 s on 4 vCPUs (Intel Xeon).", "VASP, LAK relaxation (8 atoms, 32 k-points, 4 steps): 7.4 min on 4 vCPUs (Intel Xeon).", "VASP, LAK single point with band energies (8 atoms, 75 k-points, bands at 60 k-points): 8.3 min on 4 vCPUs (Intel Xeon).", "Together these used 85 vCPU-minutes."]}}